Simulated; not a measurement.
{"material": "amorphous Ta₂O₅", "defect": "interstitial Co", "method": "These results are calculated by density functional theory, in the hybrid HSE06 unless a key names another functional. The film is modelled by 6 periodic cells, with no surface, which were chosen from 8 for a low energy and a wide gap. First the learned potential PET-MAD-S 1.6 quenched them from the melt at about 70 K/ps, with springs to keep hot anions from pairing. r²SCAN then aged each by keeping whichever of over 100 local disturbances lowered it, and r²SCAN+rVV10 relaxed it to zero stress. Plain r²SCAN then relaxed its atoms once more. Each site is a random hollow of a cell. The film only relaxes about the defect, and isn't melted or annealed with it, so an impurity that was there during growth may be bonded otherwise. The search can move the defect by a bond or more, and to another place at each charge. Our plane-wave PAW DFT code relaxed each charge at fixed volume and spin, first in r²SCAN (500 eV) from distorted starts and from the neighbouring charges' structures, and then in HSE06 (450 eV) from the best of those, and at some sites also from the bond that two holes make in the cell with nothing added, at Γ. Spin–orbit coupling and zero-point motion are left out. Charged cells have Kumagai and Oba's correction, and vertical levels that of Gake et al., both in our own code, with the film's dielectric constants from perturbation theory in r²SCAN, at Γ in one to three of its cells. A carrier that is trapped away from the defect gets a point charge of its own, even in a neutral cell. Where such a neutral has one pair and no spin, the defect's point charge is shifted by the dipole of the ions' moves. With a distant carrier the correction is rough, and can be off by more than the error stated below.", "known_error": "In our tests, mostly on vacancies, H and main-group guests in oxides and nitrides, a site's thermodynamic level in HSE06 moved by 0.05 eV in VASP at the same structures (root mean square), by 0.2 in a cell four times as large, and by 0.2 with 60% more starts, which moved a mean of six sites by 0.1. Most hardly moved, and a few by 1 eV or more. Those starts moved HSE06's vertical levels by 0.4 eV, and formation energies in both HSE06 and r²SCAN by 0.2, apart from two sites in Si₃N₄. Where we compared them, HSE06's gaps of such cells lay from about 1.5 eV under measured ones (SiO₂ and AlN) to about 1 over (Nb₂O₅), so whether a level near an edge is in a real film's gap isn't settled.", "check_against_measurements": "In HSE06, eleven vertical levels in amorphous oxides were 0.9 eV from measured absorption, photoemission and detrapping energies (root mean square), which misses our bar of 0.6, though an absorption also has the attraction that these leave out. The error in a change was 1.2 eV, against 2.1 for predicting none. HSE06's thermodynamic levels in two silicate glasses failed against redox potentials in melts: under 80% of pairs were in order, and changes were worse than predicting none. A melt compensates each charge and these cells don't, and the errors follow the defect's charge, by about 1 eV for each unit.", "definitions": "A level is the Fermi level at which two relaxed charges are equal in energy, whatever barrier lies between them. A vertical level keeps the atoms of its first charge, and has no attraction between electron and hole. Each method's edges are its own highest filled and lowest empty levels of the same cell with nothing added. They can be tail states, and they and the film's own traps can lie on the miscoordinated atoms that a fast quench leaves. U is the level at which a charge gains an electron less that at which it loses one. It is given only at sites where every carrier is on or beside the defect, and the spin on the Co changes in both steps with no bond between anions made or broken, so its mean needn't be the difference of the mean levels. A carrier counts as spread if under about half of it lies in a sphere of 15 atoms' volume. So small a cell can't hold a shallow, hydrogen-like state. A state with no unpaired electron is spin-restricted. Each method has its own state of each charge, which is the lowest that it found before any correction, except that one with a spread carrier has to be 0.7 eV lower to count, and one with a carrier trapped elsewhere 0.5 eV. Charges that weren't tried can be lower, as the film itself can trap further carriers. A bond is any contact within 0.45 Å of the covalent radii's sum that no third atom bridges at over 80°. But two cations, or two anions, that have two N or O neighbours in common count as bonded only if they share a filled orbital near the gap. Formation energies have the Fermi level at the method's own valence edge, and exchange atoms with fcc Co. They leave out what the glass itself gained, where undoing the defect shows a gain. If the Co held all the change, its formal valence would be the charge. An atom's spin or share is that in its Voronoi cell. Where a state lists contacts between the film's cations, two that have an N or O neighbour in common appear only if they share a filled orbital near the gap. A real bond can be missing from that list.", "charges_tried": ["+4", "+3", "+2", "+1", "0"], "site": "3 of 6", "place_angstrom": [2.52, 5.73, 7.33], "the_host_cells_atoms_by_number_of_bonds_in_r2scan": {"O": {"2": 53, "3": 22}, "Ta": {"5": 11, "6": 16, "7": 3}}, "structure_before_relaxing_made_from_the_r2scan_host": {"lattice_angstrom": [[11.624, -0.407, 0.183], [-0.397, 11.579, -0.076], [0.184, -0.077, 10.814]], "positions_angstrom": {"O1": [2.91, 5.74, 5.23], "O2": [9.47, 3.87, 9.41], "O3": [9.46, 6.57, 5.04], "O4": [4.05, 11.35, 11.11], "O5": [1.87, 8.79, 4.01], "O6": [4.8, 4.68, 3.79], "O7": [8.58, 9.22, 6.25], "O8": [9.9, 10.97, 2.96], "O9": [0.18, 5.49, 5.6], "O10": [2.19, 9.93, 1.69], "O11": [-0.23, 8.32, 6.18], "O12": [9.39, 3.57, 1.46], "O13": [-0.16, 4.14, 3.32], "O14": [2.23, 11.22, 5.72], "O15": [3.24, 1.93, 1.43], "O16": [4.48, 6.99, 6.96], "O17": [4.44, 8.81, 9.88], "O18": [5.48, 8.97, 5.09], "O19": [1.56, 3.87, 1.14], "O20": [4.92, 6.21, 9.63], "O21": [5.24, 0.93, 8.6], "O22": [9.74, 9.31, 0.92], "O23": [8.48, 1.84, 3.33], "O24": [10.16, 2.31, 7.24], "O25": [7.59, 8.34, 3.46], "O26": [4.18, 1.59, 3.75], "O27": [10.09, -0.37, 7.92], "O28": [4.41, 3.44, 9.27], "O29": [1.49, 6.33, 2.96], "O30": [11.2, 1.51, 1.53], "O31": [-0.09, 6.08, 8.19], "O32": [5.13, 4.33, 6.66], "O33": [-0.27, 8.4, 2.58], "O34": [5.94, 2.55, 2.35], "O35": [7.23, 10.84, 2.43], "O36": [6.73, 3.68, 8.77], "O37": [1.76, 13.21, -1.05], "O38": [2.32, 7.27, 9.05], "O39": [6.88, 7.98, 7.79], "O40": [6.9, 8.16, 10.64], "O41": [7.65, 4.67, 3.51], "O42": [7.25, 4.02, 0.59], "O43": [9.58, 0.05, 10.85], "O44": [4.47, 10.83, 3.06], "O45": [11.07, 4.9, 0.4], "O46": [9.02, 6.4, 2.07], "O47": [0.69, 7.58, 11.17], "O48": [9.08, 4.74, 6.98], "O49": [2.39, 8.75, 6.8], "O50": [6.99, 10.84, 4.9], "O51": [8.37, 1.56, 9.04], "O52": [4.29, 4.05, 0.85], "O53": [3.9, 2.04, 6.41], "O54": [9.53, 7.35, 7.84], "O55": [-0.35, 10.74, 5.89], "O56": [5.95, 5.96, 11.87], "O57": [0.88, 0.93, 7.91], "O58": [3.18, -1.08, 8.9], "O59": [7.08, 11.04, 7.51], "O60": [3.07, 7.34, 1.13], "O61": [5.25, 8.53, 2.11], "O62": [0.72, -0.31, 0.19], "O63": [7.61, 5.75, 9.79], "O64": [0.04, 9.92, 8.49], "O65": [0.96, 2.04, 5.49], "O66": [4.92, 9.73, 7.63], "O67": [6.52, 6.42, 5.03], "O68": [2.02, 0.41, 3.39], "O69": [6.92, -0.78, 10.13], "O70": [1.96, 4.55, 9.61], "O71": [7.03, 2.34, 6.74], "O72": [9.84, 0.5, 5.37], "O73": [8.9, 9.35, 9.11], "O74": [9.72, 6.78, 10.38], "O75": [2.49, 3.43, 3.85], "Ta76": [10.29, 7.63, 1.27], "Ta77": [10.3, 11.22, 1.13], "Ta78": [0.98, 6.12, 9.67], "Ta79": [8.75, 0.09, 3.91], "Ta80": [5.81, 4.73, 10.26], "Ta81": [4.82, 5.68, 5.52], "Ta82": [10.14, 9.24, 7.38], "Ta83": [10.43, 6.03, 6.7], "Ta84": [1.26, 9.54, 5.57], "Ta85": [11.37, 3.35, 1.74], "Ta86": [1.44, 5.05, 4.26], "Ta87": [9.15, 4.9, 10.83], "Ta88": [5.32, 2.56, 7.62], "Ta89": [5.12, -0.74, 9.55], "Ta90": [1.64, 8.18, 2.1], "Ta91": [2.95, 3.08, 10.59], "Ta92": [7.98, 7.63, 9.27], "Ta93": [4.91, 7.6, 0.51], "Ta94": [6.03, 9.7, 3.36], "Ta95": [8.53, -0.27, 9.2], "Ta96": [7.65, 3.27, 2.39], "Ta97": [1.54, -0.26, 9.19], "Ta98": [6.67, 9.5, 6.53], "Ta99": [4.18, 3.25, 2.73], "Ta100": [2.67, 1.37, 5.02], "Ta101": [3.47, 0.06, 2.2], "Ta102": [11.16, 0.83, 6.7], "Ta103": [8.04, 6.6, 3.88], "Ta104": [8.47, 3.08, 7.84], "Ta105": [3.69, 8.22, 8.07], "Co106": [2.52, 5.73, 7.33]}}, "gap_in_hse06_ev": 4.79, "gap_in_r2scan_ev": 3.71, "levels": [{"charges": "+4/+3", "above_valence_edge_in_hse06_ev": 1.01, "below_conduction_edge_in_hse06_ev": 3.78, "above_valence_edge_in_r2scan_ev": -0.04, "notes_on_hse06": ["Here a carrier lies mainly on the film's atoms beyond the defect's first neighbours at charge +4, in a trap that the film has anyway or that the defect made."]}, {"charges": "+3/+2", "above_valence_edge_in_hse06_ev": 1.13, "below_conduction_edge_in_hse06_ev": 3.66, "above_valence_edge_in_r2scan_ev": 0.79}, {"charges": "+2/+1", "above_valence_edge_in_hse06_ev": 3.75, "below_conduction_edge_in_hse06_ev": 1.04, "above_valence_edge_in_r2scan_ev": 2.59}, {"charges": "+1/0", "above_valence_edge_in_hse06_ev": 4.53, "below_conduction_edge_in_hse06_ev": 0.26, "above_valence_edge_in_r2scan_ev": 3.64, "notes_on_hse06": ["Here a carrier lies mainly on the film's atoms beyond the defect's first neighbours at charge 0, in a trap that the film has anyway or that the defect made."]}], "vertical_levels": [{"from_charge": "+3", "to_charge": "+2", "above_valence_edge_in_hse06_ev": 2.39, "below_conduction_edge_in_hse06_ev": 2.4}, {"from_charge": "+2", "to_charge": "+3", "above_valence_edge_in_hse06_ev": -0.07, "below_conduction_edge_in_hse06_ev": 4.86, "notes_on_hse06": ["Here it lies within the valence band."]}, {"from_charge": "+1", "to_charge": "+2", "above_valence_edge_in_hse06_ev": 2.16, "below_conduction_edge_in_hse06_ev": 2.63}], "u_by_charge_in_hse06_ev": {"+2": 2.62}, "states_in_hse06": [{"charge": "+4", "unpaired_electrons": 3, "carriers": "some trapped elsewhere in the film", "lowest_of_the_charges_tried_at_fermi_levels": "below 1.01 eV", "formation_energy_in_r2scan_ev": -4.54, "correction_included_in_hse06_ev": 1.59, "bonds_of_the_added_Co": "O at 1.77, O at 1.89, O at 1.93, O at 2.03, O at 2.11 Å", "atoms_with_most_spin": [{"atom": "Co106", "spin": 3.17}, {"atom": "O7", "spin": -0.79, "from_the_added_atom_angstrom": 6.5, "bonds": "Ta at 2.06, Ta at 2.09 Å"}, {"atom": "O70", "spin": 0.28, "from_the_added_atom_angstrom": 1.8, "bonds": "Co at 1.77, Ta at 1.88 Å"}, {"atom": "O20", "spin": 0.14, "from_the_added_atom_angstrom": 1.9, "bonds": "Co at 1.89, Ta at 1.93, Ta at 2.20 Å"}], "other_minima": [{"uncorrected_energy_over_this_in_hse06_ev": 0.15, "unpaired_electrons": 3}, {"uncorrected_energy_over_this_in_hse06_ev": 0.31, "unpaired_electrons": 5}, {"uncorrected_energy_over_this_in_hse06_ev": 0.84, "unpaired_electrons": 3, "carriers": "on or beside the defect"}, {"uncorrected_energy_over_this_in_hse06_ev": 1.12, "unpaired_electrons": 1, "carriers": "on or beside the defect"}], "unpaired_electrons_tried_in_either_method": [1, 3, 5], "starts": {"HSE06": 5, "r²SCAN": 30}, "largest_force_ev_per_angstrom": 0.027, "relaxed_positions_of_atoms_that_moved_over_0.15_angstrom": {"O1": [3.05, 5.93, 4.91], "O4": [4.19, 11.23, 11.43], "O5": [1.77, 8.63, 3.96], "O6": [4.97, 4.18, 4.4], "O7": [8.55, 9.03, 6.18], "O8": [10.07, 10.99, 2.84], "O9": [0.21, 5.59, 5.45], "O10": [1.98, 10.11, 1.81], "O11": [-0.24, 8.41, 6.03], "O13": [0.05, 4.06, 3.13], "O14": [1.95, 11.25, 6.67], "O15": [3.19, 1.72, 1.69], "O16": [4.15, 6.84, 7.26], "O19": [1.55, 3.76, 0.54], "O20": [4.83, 6.07, 9.78], "O21": [5.31, 0.98, 8.88], "O22": [9.61, 9.38, 0.85], "O23": [8.72, 1.75, 3.23], "O25": [7.54, 8.21, 3.33], "O26": [3.86, 1.49, 3.99], "O28": [4.33, 3.53, 9.46], "O29": [1.25, 6.39, 2.68], "O30": [11.29, 1.5, 1.4], "O31": [-0.16, 6.3, 8.07], "O32": [4.75, 4.43, 7.1], "O33": [-0.42, 8.55, 2.58], "O34": [6.07, 2.35, 2.6], "O36": [6.71, 3.66, 8.96], "O37": [2.09, 12.96, -1.08], "O38": [2.13, 7.66, 9.1], "O41": [7.69, 4.54, 3.6], "O42": [7.29, 4.0, 0.74], "O44": [4.59, 10.82, 3.24], "O47": [0.54, 7.72, 11.18], "O49": [2.42, 8.81, 6.58], "O50": [7.36, 10.54, 4.91], "O52": [4.49, 3.74, 1.07], "O53": [3.99, 1.97, 6.67], "O54": [9.49, 7.44, 7.68], "O57": [0.67, 1.15, 8.12], "O58": [3.27, -1.2, 9.0], "O60": [3.03, 7.56, 1.16], "O62": [0.65, -0.32, -0.11], "O65": [1.12, 2.01, 5.58], "O67": [6.37, 6.38, 4.99], "O68": [2.34, -0.38, 4.26], "O70": [2.06, 5.06, 9.11], "O71": [6.98, 2.53, 6.81], "O72": [9.91, 0.65, 5.32], "O75": [2.62, 3.88, 3.35], "Ta76": [10.16, 7.72, 1.3], "Ta77": [10.33, 11.23, 0.94], "Ta78": [0.82, 6.39, 9.58], "Ta79": [8.97, 0.0, 3.84], "Ta80": [5.89, 4.64, 10.54], "Ta83": [10.43, 6.09, 6.55], "Ta84": [1.21, 9.66, 5.43], "Ta85": [11.41, 3.33, 1.55], "Ta86": [1.43, 5.22, 4.03], "Ta88": [5.41, 2.54, 7.84], "Ta89": [5.11, -0.75, 9.8], "Ta90": [1.51, 8.28, 2.08], "Ta91": [3.17, 2.67, 10.88], "Ta94": [6.18, 9.64, 3.39], "Ta96": [7.74, 3.13, 2.46], "Ta97": [1.61, -0.22, 8.96], "Ta99": [4.3, 3.09, 3.02], "Ta100": [2.72, 1.09, 5.59], "Ta101": [3.51, -0.1, 2.51], "Ta103": [7.95, 6.47, 3.83], "Ta105": [3.5, 8.49, 8.05], "Co106": [3.7, 5.29, 8.48]}}, {"charge": "+3", "unpaired_electrons": 4, "carriers": "on or beside the defect", "lowest_of_the_charges_tried_at_fermi_levels": "above 1.01 eV and below 1.13 eV", "formation_energy_in_r2scan_ev": -4.58, "correction_included_in_hse06_ev": 1.18, "bonds_of_the_added_Co": "O at 1.77, O at 1.89, O at 1.94, O at 2.02, O at 2.11 Å", "atoms_with_most_spin": [{"atom": "Co106", "spin": 3.16}, {"atom": "O70", "spin": 0.28, "from_the_added_atom_angstrom": 1.8, "bonds": "Co at 1.77, Ta at 1.89 Å"}, {"atom": "O20", "spin": 0.14, "from_the_added_atom_angstrom": 1.9, "bonds": "Co at 1.89, Ta at 1.93, Ta at 2.21 Å"}, {"atom": "O32", "spin": 0.14, "from_the_added_atom_angstrom": 1.9, "bonds": "Ta at 1.92, Co at 1.94, Ta at 2.14 Å"}], "other_minima": [{"uncorrected_energy_over_this_in_hse06_ev": 0.13, "unpaired_electrons": 4}, {"uncorrected_energy_over_this_in_hse06_ev": 0.37, "unpaired_electrons": 2}], "unpaired_electrons_tried_in_either_method": [0, 2, 4], "starts": {"HSE06": 4, "r²SCAN": 26}, "largest_force_ev_per_angstrom": 0.044, "relaxed_positions_of_atoms_that_moved_over_0.15_angstrom": {"O1": [3.05, 5.94, 4.91], "O4": [4.16, 11.23, 11.42], "O5": [1.78, 8.64, 3.96], "O6": [4.96, 4.18, 4.4], "O8": [10.03, 11.0, 2.88], "O9": [0.22, 5.6, 5.46], "O10": [1.96, 10.11, 1.79], "O11": [-0.27, 8.41, 6.02], "O13": [0.05, 4.06, 3.15], "O14": [2.0, 11.22, 6.63], "O15": [3.18, 1.72, 1.69], "O16": [4.16, 6.83, 7.26], "O19": [1.54, 3.75, 0.57], "O20": [4.84, 6.06, 9.78], "O21": [5.3, 0.98, 8.89], "O22": [9.6, 9.37, 0.86], "O23": [8.71, 1.78, 3.25], "O26": [3.87, 1.48, 3.99], "O28": [4.33, 3.52, 9.46], "O29": [1.25, 6.38, 2.69], "O31": [-0.11, 6.26, 8.08], "O32": [4.75, 4.43, 7.1], "O33": [-0.42, 8.54, 2.59], "O34": [6.07, 2.36, 2.61], "O36": [6.71, 3.66, 8.96], "O37": [2.07, 12.95, -1.06], "O38": [2.15, 7.65, 9.1], "O42": [7.29, 4.0, 0.74], "O44": [4.56, 10.8, 3.21], "O47": [0.55, 7.73, 11.19], "O49": [2.4, 8.78, 6.58], "O52": [4.5, 3.73, 1.07], "O53": [4.0, 1.97, 6.66], "O57": [0.72, 1.13, 8.1], "O58": [3.25, -1.21, 9.0], "O60": [3.04, 7.55, 1.17], "O62": [0.62, -0.32, -0.08], "O64": [0.07, 9.89, 8.34], "O65": [1.12, 1.99, 5.58], "O67": [6.37, 6.37, 4.99], "O68": [2.31, -0.37, 4.23], "O70": [2.09, 5.04, 9.16], "O71": [6.99, 2.51, 6.82], "O75": [2.61, 3.88, 3.37], "Ta76": [10.17, 7.72, 1.31], "Ta78": [0.85, 6.39, 9.6], "Ta79": [8.9, 0.04, 3.88], "Ta80": [5.89, 4.63, 10.54], "Ta84": [1.2, 9.66, 5.44], "Ta85": [11.41, 3.33, 1.57], "Ta86": [1.43, 5.23, 4.04], "Ta88": [5.41, 2.53, 7.84], "Ta89": [5.1, -0.76, 9.79], "Ta90": [1.52, 8.27, 2.08], "Ta91": [3.16, 2.67, 10.86], "Ta96": [7.73, 3.16, 2.47], "Ta97": [1.56, -0.3, 8.97], "Ta99": [4.29, 3.09, 3.02], "Ta100": [2.72, 1.09, 5.58], "Ta101": [3.48, -0.1, 2.5], "Ta105": [3.53, 8.5, 8.03], "Co106": [3.71, 5.28, 8.48]}}, {"charge": "+2", "unpaired_electrons": 3, "carriers": "on or beside the defect", "lowest_of_the_charges_tried_at_fermi_levels": "above 1.13 eV and below 3.75 eV", "formation_energy_in_r2scan_ev": -3.79, "correction_included_in_hse06_ev": 0.64, "bonds_of_the_added_Co": "O at 1.99, O at 2.05, O at 2.10, O at 2.15, O at 2.21, O at 2.33 Å", "atoms_with_most_spin": [{"atom": "Co106", "spin": 2.73}], "other_minima": [{"uncorrected_energy_over_this_in_hse06_ev": 0.21, "unpaired_electrons": 3}], "unpaired_electrons_tried_in_either_method": [1, 3], "starts": {"HSE06": 2, "r²SCAN": 21}, "largest_force_ev_per_angstrom": 0.02, "relaxed_positions_of_atoms_that_moved_over_0.15_angstrom": {"O1": [2.99, 5.95, 5.01], "O6": [4.93, 4.48, 4.04], "O14": [2.28, 11.13, 5.84], "O16": [4.31, 6.97, 7.1], "O19": [1.48, 3.83, 0.97], "O29": [1.35, 6.41, 2.85], "O32": [4.8, 4.44, 6.9], "O33": [-0.29, 8.55, 2.5], "O68": [2.07, 0.31, 3.49], "O70": [2.1, 4.61, 9.5], "O75": [2.51, 3.67, 3.66], "Ta86": [1.43, 5.18, 4.16], "Ta100": [2.71, 1.22, 5.13], "Ta105": [3.58, 8.41, 8.05], "Co106": [3.63, 5.36, 8.37]}}, {"charge": "+1", "unpaired_electrons": 2, "carriers": "on or beside the defect", "lowest_of_the_charges_tried_at_fermi_levels": "above 3.75 eV and below 4.53 eV", "formation_energy_in_r2scan_ev": -1.2, "correction_included_in_hse06_ev": 0.25, "bonds_of_the_added_Co": "O at 2.05, O at 2.06, O at 2.07, O at 2.12 Å", "atoms_with_most_spin": [{"atom": "Co106", "spin": 2.06}], "other_minima": [{"uncorrected_energy_over_this_in_hse06_ev": 0.3, "unpaired_electrons": 2}, {"uncorrected_energy_over_this_in_hse06_ev": 0.64, "unpaired_electrons": 4, "carriers": "some trapped elsewhere in the film"}], "unpaired_electrons_tried_in_either_method": [0, 2, 4], "starts": {"HSE06": 3, "r²SCAN": 20}, "largest_force_ev_per_angstrom": 0.023, "relaxed_positions_of_atoms_that_moved_over_0.15_angstrom": {"O32": [5.01, 4.4, 6.83], "O38": [2.24, 7.39, 9.08], "O70": [2.13, 4.64, 9.55], "Ta105": [3.59, 8.42, 8.05], "Co106": [3.36, 5.85, 8.32]}}, {"charge": "0", "unpaired_electrons": 3, "carriers": "some trapped elsewhere in the film", "lowest_of_the_charges_tried_at_fermi_levels": "above 4.53 eV", "formation_energy_in_r2scan_ev": 2.44, "correction_included_in_hse06_ev": 0.02, "bonds_of_the_added_Co": "O at 2.06, O at 2.06, O at 2.07, O at 2.11 Å", "atoms_with_most_spin": [{"atom": "Co106", "spin": 2.04}, {"atom": "Ta83", "spin": 0.4, "from_the_added_atom_angstrom": 4.9, "bonds": "O at 1.92, O at 1.96, O at 1.97, O at 2.03, O at 2.06, O at 2.12 Å"}, {"atom": "Ta78", "spin": 0.1, "from_the_added_atom_angstrom": 2.8, "bonds": "O at 1.81, O at 1.91, O at 1.92, O at 2.09, O at 2.09 Å"}], "other_minima": [{"uncorrected_energy_over_this_in_hse06_ev": 0.0, "unpaired_electrons": 1}], "unpaired_electrons_tried_in_either_method": [1, 3], "starts": {"HSE06": 4, "r²SCAN": 25}, "largest_force_ev_per_angstrom": 0.034, "relaxed_positions_of_atoms_that_moved_over_0.15_angstrom": {"O6": [4.84, 4.59, 3.92], "O32": [4.98, 4.41, 6.84], "O38": [2.24, 7.4, 9.05], "O70": [2.15, 4.62, 9.53], "Ta105": [3.59, 8.41, 8.06], "Co106": [3.35, 5.83, 8.31]}}]}